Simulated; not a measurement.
{"material": "amorphous Al₁O₁.₀₉N₀.₂₇ on monolayer MoSe₂", "family": "amorphous insulators on monolayer channels", "design": {"channel": "MoSe2", "host": "Al", "guest": null, "share": 0.3, "nitrogen": 0.2}, "what": "one periodic stack of amorphous Al₁O₁.₀₉N₀.₂₇ and monolayer MoSe₂, with two interfaces", "formula": "Al64Mo12H8N18O73Se24", "method": "A stack is periodic, with one perfect trigonal prismatic sheet of 12 formula units between the two faces of a film of the insulator. The film was melted and quenched alone by the learned potential PET-MAD, with every mass set to 25 u, and four hydrogens on each face, which extra anions balance (two H₂O in an oxide). Restraints kept it within 21 Å, the anions apart, and each hydrogen on an anion near its face. That potential, with D3's dispersion, laid the sheet on the film and set the stack's height. Then r²SCAN+rVV10 relaxed its atoms for up to about eight steps at Γ, and r²SCAN at one other k-point lined up the sheet and the film's middle by the potentials at their atoms. The insulator's edges are medians over 6 cells of the glass alone, which PET-MAD quenched and r²SCAN relaxed. They are from PBE0 with 1/ε∞ of exact exchange, in one snapshot of PET-MAD's zero-point and 300 K vibrations. The sheet is cut from the 2H crystal, as r²SCAN+rVV10 relaxes that. Its edges are the free sheet's in HSE06, each moved as spin–orbit coupling moves r²SCAN's. The code is our DFT code, but for the crystal, the spin–orbit shifts and the glass's ε∞, which are VASP's.", "check_against_measurements": {"summary": "This method failed its check, against 20 barriers for holes by photoemission on MoS₂ and WS₂ of one or more layers. A change of insulator was 1.31 eV off (root mean square), where 0.5 was allowed and predicting no change gives 1.28. The values were 1.0 eV off, and the worst, one each of TiO₂ and ZnO, 2.5 eV. Three changes of channel on silica were 0.95 eV off, against 0.57. Six conduction edges by internal photoemission were from 0.4 eV too low to 1.4 eV too high. These figures are from before hydrogen was tethered to the anions in the melt. The channel's gap, which the barrier for electrons subtracts, is unchecked, as are the density, the permittivity and the bonds.", "properties": {}}, "caveats": ["The barriers rest on the dipoles of the film's faces, which the potential and the assumed amount of hydrogen set, and the standard errors leave that out. The potential feels no long-range field, and nothing keeps a film unpolarised. So a stack's barriers are for the film's middle, between faces whose own can differ by 2 eV. An insulator that is grown on a sheet may meet it quite differently, and its screening of the sheet's gap isn't included.", "A stack has a gap if r²SCAN gives it over 0.3 eV at its one k-point. The others are averaged in, and the mean is unsound if they are the majority.", "By our own rule, a cell is partly crystallised if its cations' strongest Bragg peak is over half a perfect crystal's. Glassy ones have 0.15 to 0.4 of it, and some lie between.", "The hybrid's gaps of these glasses can miss those of real films by about 2 eV either way. Silica's is 9.9 eV against a measured 8.9 (Afanas'ev and Stesmans, 2000).", "The quick quench leaves defects in some films, such as molecules of water, or silicon with under four anions."], "this_stack": {"electron_barrier_ev": 0.392, "hole_barrier_ev": 3.747, "r2scan_gap_at_one_k_point_ev": 1.998}, "mean_of_all_stacks": {"electron_barrier_ev": 1.504, "hole_barrier_ev": 2.623, "percent_with_a_gap": 100.0}, "partly_crystallised": false, "strongest_bragg_peak_of_the_cations": 0.267, "closest_pair_across_without_hydrogen": {"atoms": "Se–O", "angstrom": 2.97}, "hydrogens_on_no_anion": 0, "oxygens_with_two_or_more_hydrogens": 0, "quench_ps": 14.4, "structure_from_learned_potential": {"lattice_angstrom": [[11.46, 0.0, 0.0], [-5.73, 9.924, 0.0], [0.0, 0.0, 26.437]], "sites_fractional": [["Mo", 0.1902, 0.6821, 0.0554], ["Se", 0.8582, 0.3492, 0.9934], ["Se", 0.8557, 0.3491, 0.1192], ["Mo", 0.357, 0.0158, 0.0556], ["Se", 0.0234, 0.6822, 0.993], ["Se", 0.0237, 0.6828, 0.1178], ["Mo", 0.1933, 0.1819, 0.0574], ["Se", 0.8571, 0.8492, 0.9927], ["Se", 0.8569, 0.8488, 0.1181], ["Mo", 0.3566, 0.5142, 0.0561], ["Se", 0.03, 0.1858, 0.9962], ["Se", 0.0233, 0.1818, 0.1193], ["Mo", 0.5224, 0.8478, 0.0555], ["Se", 0.19, 0.5145, 0.9935], ["Se", 0.191, 0.5169, 0.119], ["Mo", 0.5241, 0.3487, 0.056], ["Se", 0.1912, 0.0167, 0.9931], ["Se", 0.1908, 0.0136, 0.1191], ["Mo", 0.6905, 0.682, 0.0554], ["Se", 0.3571, 0.3476, 0.9937], ["Se", 0.3586, 0.3495, 0.1195], ["Mo", 0.8578, 0.0157, 0.056], ["Se", 0.5226, 0.6806, 0.993], ["Se", 0.524, 0.6817, 0.1177], ["Mo", 0.6905, 0.1838, 0.0558], ["Se", 0.3566, 0.8488, 0.9925], ["Se", 0.356, 0.8488, 0.1174], ["Mo", 0.8567, 0.5152, 0.0558], ["Se", 0.5238, 0.1829, 0.9928], ["Se", 0.5236, 0.1817, 0.1186], ["Mo", 0.0242, 0.8497, 0.0554], ["Se", 0.6902, 0.5149, 0.9931], ["Se", 0.6907, 0.516, 0.1184], ["Mo", 0.0239, 0.3502, 0.0571], ["Se", 0.6894, 0.0163, 0.9942], ["Se", 0.6903, 0.0158, 0.1177], ["Al", 0.2734, 0.0581, 0.3636], ["O", 0.5643, 0.9504, 0.7726], ["Al", 0.7307, 0.085, 0.8665], ["Al", 0.0335, 0.6997, 0.6324], ["Al", 0.0705, 0.9791, 0.6228], ["O", 0.1025, 0.0223, 0.5581], ["Al", 0.4819, 0.1366, 0.2712], ["O", 0.3731, 0.5187, 0.3346], ["N", 0.7745, 0.4389, 0.7075], ["N", 0.6145, 0.1197, 0.5416], ["Al", 0.8685, 0.8427, 0.7684], ["O", 0.0366, 0.9418, 0.7375], ["O", 0.9629, 0.3566, 0.5434], ["O", 0.5414, 0.4129, 0.3712], ["O", 0.9508, 0.5434, 0.4932], ["O", 0.6244, 0.1035, 0.2697], ["O", 0.5495, 0.3099, 0.2728], ["O", 0.0718, 0.2741, 0.3909], ["N", 0.0733, 0.8044, 0.495], ["Al", 0.3124, 0.5957, 0.4934], ["Al", 0.4827, 0.1551, 0.5114], ["O", 0.6482, 0.7471, 0.6172], ["O", 0.8413, 0.9848, 0.7356], ["O", 0.6064, 0.1236, 0.8676], ["Al", 0.4192, 0.684, 0.3478], ["Al", 0.1903, 0.3192, 0.4399], ["O", 0.2478, 0.7137, 0.4853], ["Al", 0.8951, 0.1691, 0.3978], ["Al", 0.9862, 0.8584, 0.5365], ["O", 0.2606, 0.1994, 0.3561], ["Al", 0.8206, 0.304, 0.698], ["O", 0.9195, 0.5287, 0.6175], ["O", 0.0362, 0.5041, 0.3549], ["Al", 0.2748, 0.6064, 0.8124], ["O", 0.4921, 0.0855, 0.6567], ["O", 0.4049, 0.2103, 0.8657], ["Al", 0.5468, 0.2202, 0.8401], ["O", 0.538, 0.2046, 0.769], ["Al", 0.2759, 0.7661, 0.7103], ["O", 0.3227, 0.76, 0.8411], ["O", 0.7392, 0.6526, 0.8663], ["O", 0.7402, 0.6195, 0.4326], ["Al", 0.6221, 0.9078, 0.4214], ["O", 0.9691, 0.6655, 0.4038], ["O", 0.16, 0.7118, 0.5878], ["Al", 0.7616, 0.2357, 0.301], ["O", 0.6853, 0.274, 0.355], ["O", 0.3592, 0.3869, 0.4269], ["O", 0.0974, 0.2395, 0.7275], ["N", 0.5088, 0.2211, 0.4476], ["O", 0.1717, 0.282, 0.5757], ["Al", 0.9541, 0.3708, 0.8006], ["O", 0.6883, 0.7528, 0.7818], ["Al", 0.0703, 0.351, 0.6886], ["O", 0.2841, 0.5729, 0.5607], ["Al", 0.7741, 0.7111, 0.5873], ["O", 0.4604, 0.831, 0.5723], ["O", 0.07, 0.7001, 0.3056], ["O", 0.5317, 0.9868, 0.4026], ["Al", 0.5219, 0.414, 0.5636], ["N", 0.9222, 0.2678, 0.6469], ["Al", 0.4917, 0.8265, 0.8242], ["Al", 0.3439, 0.5734, 0.706], ["Al", 0.1716, 0.9222, 0.7122], ["Al", 0.1043, 0.6769, 0.5238], ["O", 0.3761, 0.9737, 0.5003], ["O", 0.887, 0.1144, 0.8987], ["N", 0.9563, 0.7974, 0.6071], ["O", 0.4525, 0.652, 0.8129], ["O", 0.9016, 0.4954, 0.8025], ["Al", 0.2662, 0.4426, 0.6015], ["Al", 0.1244, 0.6922, 0.3727], ["N", 0.1503, 0.4296, 0.4772], ["Al", 0.0567, 0.266, 0.5275], ["O", 0.2636, 0.6366, 0.7477], ["O", 0.6428, 0.9501, 0.4859], ["O", 0.6994, 0.1425, 0.7165], ["O", 0.8546, 0.8102, 0.3488], ["N", 0.215, 0.4802, 0.6587], ["Al", 0.9803, 0.4097, 0.4787], ["Al", 0.5453, 0.1513, 0.3906], ["N", 0.8046, 0.7443, 0.5182], ["O", 0.4494, 0.8304, 0.3101], ["Al", 0.5605, 0.8383, 0.6275], ["Al", 0.5034, 0.9392, 0.5217], ["Al", 0.7605, 0.1177, 0.5096], ["O", 0.1365, 0.3719, 0.2816], ["Al", 0.9042, 0.667, 0.4664], ["O", 0.1441, 0.1947, 0.4876], ["O", 0.4882, 0.661, 0.4799], ["O", 0.5206, 0.8761, 0.2073], ["O", 0.6076, 0.4827, 0.777], ["Al", 0.5851, 0.931, 0.2671], ["O", 0.5833, 0.772, 0.38], ["N", 0.4083, 0.2236, 0.5625], ["N", 0.2267, 0.8899, 0.3935], ["O", 0.7936, 0.5423, 0.3258], ["Al", 0.8289, 0.6638, 0.373], ["Al", 0.3941, 0.1673, 0.6433], ["Al", 0.0076, 0.0684, 0.7119], ["O", 0.8947, 0.9278, 0.8302], ["O", 0.6766, 0.3933, 0.8576], ["Al", 0.743, 0.4515, 0.6409], ["O", 0.5021, 0.3229, 0.6754], ["Al", 0.2365, 0.8672, 0.4615], ["N", 0.671, 0.5314, 0.6054], ["O", 0.34, 0.4505, 0.7577], ["Al", 0.7283, 0.7915, 0.8483], ["Al", 0.2317, 0.1825, 0.5428], ["N", 0.2199, 0.0464, 0.6605], ["O", 0.1339, 0.1935, 0.8264], ["O", 0.8615, 0.2319, 0.4574], ["Al", 0.5125, 0.0568, 0.732], ["Al", 0.5094, 0.3774, 0.4391], ["O", 0.6891, 0.012, 0.6245], ["Al", 0.9317, 0.5869, 0.7417], ["Al", 0.7623, 0.5536, 0.8205], ["N", 0.422, 0.0712, 0.3361], ["O", 0.4287, 0.4709, 0.6003], ["O", 0.7218, 0.9265, 0.2899], ["Al", 0.3066, 0.7024, 0.6035], ["N", 0.3989, 0.7559, 0.6646], ["O", 0.8808, 0.2196, 0.3371], ["Al", 0.5937, 0.3596, 0.7334], ["Al", 0.9652, 0.104, 0.8394], ["O", 0.9754, 0.3891, 0.7331], ["Al", 0.9034, 0.3738, 0.6006], ["Al", 0.1916, 0.3265, 0.7853], ["Al", 0.6394, 0.6476, 0.4821], ["Al", 0.7454, 0.0539, 0.7601], ["Al", 0.3718, 0.3757, 0.3577], ["O", 0.3668, 0.0414, 0.2251], ["Al", 0.0514, 0.3614, 0.3351], ["Al", 0.7496, 0.8734, 0.3455], ["Al", 0.6186, 0.1217, 0.6117], ["Al", 0.9341, 0.5251, 0.3069], ["N", 0.8542, 0.1741, 0.8112], ["O", 0.8744, 0.6873, 0.772], ["Al", 0.5334, 0.5885, 0.7709], ["O", 0.2929, 0.7104, 0.3782], ["O", 0.5174, 0.6062, 0.7018], ["N", 0.6412, 0.8891, 0.8684], ["Al", 0.6386, 0.3884, 0.3255], ["O", 0.725, 0.298, 0.6165], ["O", 0.559, 0.4691, 0.4997], ["O", 0.89, 0.1148, 0.5482], ["N", 0.0918, 0.7269, 0.6991], ["Al", 0.3854, 0.8989, 0.3584], ["O", 0.3296, 0.9335, 0.7331], ["O", 0.8626, 0.3858, 0.2704], ["Al", 0.5591, 0.5739, 0.643], ["Al", 0.8693, 0.1036, 0.617], ["O", 0.1316, 0.4352, 0.8159], ["O", 0.792, 0.9958, 0.3991], ["O", 0.969, 0.0455, 0.6455], ["H", 0.0574, 0.7733, 0.2948], ["H", 0.232, 0.4348, 0.2827], ["H", 0.4904, 0.7848, 0.1977], ["H", 0.3742, 0.9667, 0.2124], ["H", 0.6395, 0.4174, 0.886], ["H", 0.6005, 0.8629, 0.9039], ["H", 0.3193, 0.1872, 0.8511], ["H", 0.8886, 0.0716, 0.93]]}, "structure_after_r2scan": {"lattice_angstrom": [[11.46, 0.0, 0.0], [-5.73, 9.924, 0.0], [0.0, 0.0, 26.437]], "sites_fractional": [["Mo", 0.2101, 0.7228, 0.0526], ["Se", 0.8773, 0.3891, 0.9907], ["Se", 0.8762, 0.3898, 0.117], ["Mo", 0.3766, 0.0563, 0.0528], ["Se", 0.043, 0.7224, 0.9901], ["Se", 0.0442, 0.7233, 0.1159], ["Mo", 0.2118, 0.2225, 0.0546], ["Se", 0.8772, 0.8893, 0.9903], ["Se", 0.8769, 0.8891, 0.1158], ["Mo", 0.3758, 0.5543, 0.0532], ["Se", 0.0487, 0.2269, 0.9928], ["Se", 0.0433, 0.2225, 0.1172], ["Mo", 0.5419, 0.8882, 0.0531], ["Se", 0.2091, 0.5548, 0.9904], ["Se", 0.2113, 0.5578, 0.1165], ["Mo", 0.5437, 0.3895, 0.0539], ["Se", 0.2106, 0.0573, 0.9902], ["Se", 0.2106, 0.0546, 0.1167], ["Mo", 0.7104, 0.7218, 0.0528], ["Se", 0.3768, 0.3879, 0.9908], ["Se", 0.3777, 0.39, 0.1171], ["Mo", 0.8771, 0.0567, 0.0536], ["Se", 0.542, 0.7203, 0.9905], ["Se", 0.5438, 0.7214, 0.1152], ["Mo", 0.7099, 0.2238, 0.0539], ["Se", 0.3763, 0.8895, 0.9895], ["Se", 0.3758, 0.8893, 0.1149], ["Mo", 0.8768, 0.5558, 0.0534], ["Se", 0.544, 0.224, 0.9905], ["Se", 0.5424, 0.2219, 0.1167], ["Mo", 0.0443, 0.8901, 0.053], ["Se", 0.7098, 0.5542, 0.9904], ["Se", 0.7109, 0.5567, 0.1165], ["Mo", 0.0436, 0.3905, 0.0544], ["Se", 0.708, 0.057, 0.9916], ["Se", 0.7086, 0.055, 0.1163], ["Al", 0.267, 0.0497, 0.3637], ["O", 0.5602, 0.9405, 0.774], ["Al", 0.7321, 0.0772, 0.8699], ["Al", 0.0295, 0.6915, 0.6331], ["Al", 0.066, 0.9709, 0.6233], ["O", 0.0977, 0.0138, 0.5584], ["Al", 0.4757, 0.1256, 0.2715], ["O", 0.3672, 0.5106, 0.3358], ["N", 0.7705, 0.4289, 0.7081], ["N", 0.6102, 0.1105, 0.5413], ["Al", 0.8647, 0.8324, 0.7695], ["O", 0.0317, 0.932, 0.7377], ["O", 0.9613, 0.3503, 0.5442], ["O", 0.5372, 0.4039, 0.3704], ["O", 0.9462, 0.5344, 0.4935], ["O", 0.6193, 0.094, 0.27], ["O", 0.5441, 0.2989, 0.2722], ["O", 0.0687, 0.2691, 0.391], ["N", 0.068, 0.7955, 0.4949], ["Al", 0.3074, 0.5872, 0.4941], ["Al", 0.4803, 0.1484, 0.5115], ["O", 0.644, 0.7395, 0.6176], ["O", 0.8361, 0.9752, 0.7367], ["O", 0.6081, 0.1163, 0.8679], ["Al", 0.4127, 0.6762, 0.3484], ["Al", 0.1879, 0.312, 0.4399], ["O", 0.2441, 0.7062, 0.4862], ["Al", 0.8916, 0.1618, 0.3976], ["Al", 0.9819, 0.8495, 0.5369], ["O", 0.2554, 0.1918, 0.3567], ["Al", 0.8165, 0.2938, 0.6995], ["O", 0.9153, 0.5206, 0.6183], ["O", 0.0281, 0.496, 0.3558], ["Al", 0.272, 0.5986, 0.8139], ["O", 0.4885, 0.076, 0.6564], ["O", 0.3945, 0.1855, 0.8653], ["Al", 0.5417, 0.2074, 0.8412], ["O", 0.5341, 0.195, 0.7698], ["Al", 0.2724, 0.7564, 0.7109], ["O", 0.3194, 0.7525, 0.8423], ["O", 0.7365, 0.6432, 0.8666], ["O", 0.7299, 0.6036, 0.4335], ["Al", 0.6174, 0.9012, 0.4215], ["O", 0.9619, 0.658, 0.4039], ["O", 0.1559, 0.7055, 0.5881], ["Al", 0.7575, 0.2267, 0.3003], ["O", 0.6809, 0.2655, 0.3544], ["O", 0.3575, 0.3801, 0.4275], ["O", 0.0932, 0.2296, 0.7283], ["N", 0.5099, 0.2176, 0.4481], ["O", 0.1688, 0.2747, 0.5759], ["Al", 0.9506, 0.3603, 0.8024], ["O", 0.6851, 0.7435, 0.7829], ["Al", 0.0657, 0.3409, 0.6896], ["O", 0.2796, 0.5654, 0.5617], ["Al", 0.7698, 0.7032, 0.5879], ["O", 0.4569, 0.8253, 0.5728], ["O", 0.0667, 0.6901, 0.3051], ["O", 0.5257, 0.9791, 0.4035], ["Al", 0.5167, 0.4053, 0.5653], ["N", 0.9172, 0.2594, 0.6478], ["Al", 0.4887, 0.8191, 0.8267], ["Al", 0.34, 0.5637, 0.7073], ["Al", 0.1676, 0.9131, 0.713], ["Al", 0.0997, 0.6689, 0.524], ["O", 0.3721, 0.9669, 0.4999], ["O", 0.8903, 0.1032, 0.8996], ["N", 0.9518, 0.7891, 0.6076], ["O", 0.4494, 0.6437, 0.8143], ["O", 0.8971, 0.4849, 0.8035], ["Al", 0.2616, 0.4349, 0.6024], ["Al", 0.1179, 0.6851, 0.3727], ["N", 0.1469, 0.4211, 0.478], ["Al", 0.0541, 0.259, 0.5277], ["O", 0.2608, 0.6283, 0.7489], ["O", 0.6394, 0.941, 0.4863], ["O", 0.6952, 0.1324, 0.718], ["O", 0.8456, 0.8003, 0.3515], ["N", 0.2113, 0.4695, 0.6603], ["Al", 0.9767, 0.4018, 0.4791], ["Al", 0.5415, 0.145, 0.3909], ["N", 0.8003, 0.735, 0.5186], ["O", 0.4435, 0.8222, 0.3105], ["Al", 0.5566, 0.8309, 0.6282], ["Al", 0.4984, 0.9303, 0.5212], ["Al", 0.7565, 0.1085, 0.5099], ["O", 0.1308, 0.3714, 0.2809], ["Al", 0.8983, 0.6578, 0.4667], ["O", 0.1414, 0.1874, 0.4878], ["O", 0.4831, 0.6529, 0.4811], ["O", 0.5133, 0.8642, 0.2075], ["O", 0.6036, 0.4738, 0.777], ["Al", 0.5787, 0.9213, 0.2668], ["O", 0.577, 0.7646, 0.3806], ["N", 0.4043, 0.2144, 0.5634], ["N", 0.2199, 0.8814, 0.3933], ["O", 0.7879, 0.5337, 0.3255], ["Al", 0.8199, 0.6522, 0.3734], ["Al", 0.3897, 0.1568, 0.6439], ["Al", 0.0017, 0.0585, 0.7131], ["O", 0.8927, 0.9175, 0.8307], ["O", 0.6677, 0.382, 0.8576], ["Al", 0.7377, 0.4414, 0.6415], ["O", 0.4982, 0.3121, 0.6761], ["Al", 0.2318, 0.8586, 0.4614], ["N", 0.6669, 0.524, 0.6067], ["O", 0.3369, 0.4418, 0.7587], ["Al", 0.726, 0.7825, 0.8497], ["Al", 0.2279, 0.174, 0.5432], ["N", 0.2157, 0.0351, 0.6606], ["O", 0.1337, 0.1829, 0.8263], ["O", 0.8587, 0.2239, 0.4579], ["Al", 0.5091, 0.0468, 0.7337], ["Al", 0.511, 0.3743, 0.4392], ["O", 0.6856, 0.0045, 0.6247], ["Al", 0.9279, 0.5767, 0.7427], ["Al", 0.7575, 0.5431, 0.8213], ["N", 0.4173, 0.0644, 0.3372], ["O", 0.4244, 0.4633, 0.6015], ["O", 0.7151, 0.9164, 0.2901], ["Al", 0.3034, 0.6972, 0.6034], ["N", 0.394, 0.7465, 0.6648], ["O", 0.8773, 0.2118, 0.3369], ["Al", 0.5891, 0.3493, 0.7342], ["Al", 0.9654, 0.0938, 0.8404], ["O", 0.9707, 0.3778, 0.7346], ["Al", 0.8996, 0.3661, 0.6011], ["Al", 0.1887, 0.3174, 0.7862], ["Al", 0.6337, 0.6386, 0.4834], ["Al", 0.7412, 0.0443, 0.7622], ["Al", 0.3683, 0.3682, 0.3583], ["O", 0.3535, 0.0193, 0.2296], ["Al", 0.0464, 0.3558, 0.3352], ["Al", 0.7429, 0.8649, 0.3458], ["Al", 0.6145, 0.1133, 0.6115], ["Al", 0.9288, 0.5174, 0.3064], ["N", 0.8529, 0.1645, 0.8129], ["O", 0.8699, 0.6768, 0.7721], ["Al", 0.5301, 0.5802, 0.7723], ["O", 0.2865, 0.7028, 0.3788], ["O", 0.5142, 0.5994, 0.7029], ["N", 0.6401, 0.8812, 0.8697], ["Al", 0.6337, 0.3792, 0.3244], ["O", 0.7206, 0.2901, 0.6154], ["O", 0.5525, 0.4609, 0.5015], ["O", 0.8866, 0.1074, 0.5487], ["N", 0.0881, 0.7178, 0.6999], ["Al", 0.3797, 0.8912, 0.3587], ["O", 0.3262, 0.9243, 0.7333], ["O", 0.8579, 0.3775, 0.2703], ["Al", 0.555, 0.5673, 0.6439], ["Al", 0.8656, 0.0954, 0.6176], ["O", 0.1289, 0.4262, 0.817], ["O", 0.787, 0.9888, 0.3989], ["O", 0.9651, 0.0374, 0.6463], ["H", 0.0721, 0.7655, 0.287], ["H", 0.2272, 0.4276, 0.2816], ["H", 0.4515, 0.7696, 0.2036], ["H", 0.3728, 0.9608, 0.2095], ["H", 0.6348, 0.4069, 0.8871], ["H", 0.6013, 0.8543, 0.9055], ["H", 0.3093, 0.1666, 0.8515], ["H", 0.8907, 0.0548, 0.9296]]}, "definitions": "The barrier for holes is the channel's valence edge less the insulator's, and that for electrons is the insulator's conduction edge less the channel's. By our own rule, the glass's valence edge passes over one filled level for every 20 anions, which in oxides usually puts it 0.2 to 0.7 eV under the highest, and with nitrogen can put it further. Its conduction edge passes over up to as many empty levels that are spread over fewer than ten atoms.", "run_times": ["r²SCAN and HSE06 on the channel in our DFT code, 2 runs (3 to 12 atoms): 10 to 58 s each on 16 vCPUs (AMD EPYC).", "melt, quench and vibrations of the glass with PET-MAD, 6 runs (130 atoms): 1,934 to 3,005 s each on 4 vCPUs (AMD EPYC).", "r²SCAN relaxation of the glass in our DFT code, 6 runs (130 atoms): 76 to 394 s each on 16 vCPUs (AMD EPYC, Intel Xeon).", "levels of the glass in our DFT code, once with HSE06 and twice with dielectric-dependent PBE0, 6 runs (130 atoms): 138 to 437 s each on 16 vCPUs (AMD EPYC, Intel Xeon).", "melt and quench of the film with PET-MAD, 16 runs (163 atoms): 1,079 to 4,240 s each on 4 vCPUs (AMD EPYC, Intel Xeon).", "relaxation of the sheet on the film with PET-MAD and D3, 16 runs (199 atoms): 405 to 854 s each on 4 vCPUs (AMD EPYC, Intel Xeon).", "r²SCAN+rVV10 relaxation of the stack in our DFT code, 16 runs (199 atoms): 70 to 123 s each on 16 vCPUs (AMD EPYC)."]}